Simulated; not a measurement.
{"formula": "Sr2FeZrO6", "space_group": "Fm-3m", "property": "band gap", "method": {"name": "HSE06, without phonons or spin–orbit coupling", "program": "dft", "known_error": "In our tests HSE06 left no gap in two magnets that are measured to have one of about 1 eV or more."}, "notes": ["The calculation keeps the crystal's symmetry, so it could miss a gap that needs orbitals or charges to order, or atoms to pair.", "The remaining notes are on the crystal's structure and ground state.", "r²SCAN+U can choose the wrong magnetic order, or give one to a crystal that really has none."], "caution": "The crystal's structure or ground state is in some doubt; see the notes after the results.", "structure": {"cell": {"a": 7.987}, "sites": [["Sr", "8c", 0.25, 0.25, 0.25], ["Fe", "4a", 0, 0, 0], ["Zr", "4b", 0.5, 0.5, 0.5], ["O", "24e", 0.2422, 0, 0]], "relaxed_in": "r²SCAN+U (U = 2.5 eV on Fe)", "starting_structure": "a calculated one from the Materials Project"}, "values": {"band_gap_eV": 0.0, "sizes_of_the_largest_moments_within_atomic_spheres_μB": {"Fe": 3.51, "O": 0.11}}, "ground_state": {"method": "r²SCAN+U", "program": "dft", "energy_above_hull_meV_per_atom": 53, "band_gap_eV": 0.0, "magnetic_order": "antiferromagnetic"}, "notes_on_the_results": {"notes": ["The remaining notes are on the crystal's structure and ground state.", "The Fe ions lie on a symmetry axis and, by a rough count from the net moment, may have their d level partly filled, and no run started from a Jahn–Teller distortion that alternates from ion to ion. So r²SCAN+U could have missed a gap that needs such a distortion, or an order of the orbitals or charges.", "The crystal comes out as a metal with its U, which suits insulators: a U favours moments, and an order of charges or orbitals that would open a gap can be missed."]}, "run_times": {"this_property": ["HSE06 single point with band energies, 2 runs (20 atoms, 64 k-points, bands at 4 k-points, spin-polarised): 64 to 78 s each on 16 vCPUs (AMD EPYC).", "PBEsol+U single point, 6 runs (20 atoms, 18 k-points, spin-polarised): 8 to 11 s each on 4 vCPUs (AMD EPYC), summing to 52 s.", "PBEsol+U search for the lowest filling of the orbitals (20 atoms, 18 k-points, spin-polarised, light settings): 6 s on 4 vCPUs (AMD EPYC).", "Together these used 42 vCPU-minutes."]}}